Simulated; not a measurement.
{"formula": "Ca2RhGa2", "space_group": "C2/m", "property": "orbital make-up of the electronic states", "method": {"name": "r²SCAN, with Löwdin's projections of the states", "program": "our DFT code", "known_error": "In our tests on 61 crystals, our DFT code and VASP agreed within 0.05 eV on a centre and 1 point on a share nine times in ten, but another choice of orbitals often changes a share by 10 to 60% of itself, and typically moves a centre by 0.1 eV, or by 0.3 for an early metal's d and 0.7 for a metal's p."}, "notes": ["Our DFT code projects the states on free atoms' orbitals, made orthogonal by Löwdin's method, and our own script averages over energy, so counts and shares are approximate.", "A shell's centre is the mean energy of the middle 80% of its filled states, over all its element's atoms, and its marks are the means around their 10% and 90% points. Its count includes its share of the bonds, so a formally empty shell has one too.", "Energies are from the Fermi level, and states are counted down to −12 eV, or −17 for Ga 4s and Ga 4p. A shell may have gaps between its marks, so its centre is a mean and needn't be a level. Weight in a distant band can pull a mark far out, and the centre too.", "Densities of states are of both spins, and are converged to about 5%, except beside narrow peaks and in dips. Those at the Fermi level are averaged over about 0.1 eV, so beside a steep edge they take in its tail.", "The rest of the states lies in shells that aren't named, such as most elements' outer s, or in no orbital, as between the atoms. Most metals' empty p shells aren't projected on, so their neighbours' counts and shares take in part of that weight.", "The empty d shell of Ca is projected on for the shares, and not for the counts.", "The d shell of Ca is wide enough to take in part of the neighbours' states, so its weight at the Fermi level can be too high."], "values": {"filled_shells": {"Rh 4d": {"electrons_per_atom": 8.6, "centre_eV": -2.34, "lower_mark_eV": -3.7, "upper_mark_eV": -1.1}, "Ga 4s": {"electrons_per_atom": 1.4, "centre_eV": -6.28, "lower_mark_eV": -7.8, "upper_mark_eV": -2.4}, "Ga 4p": {"electrons_per_atom": 2.6, "centre_eV": -2.05, "lower_mark_eV": -4.7, "upper_mark_eV": -0.3}}, "states_at_the_fermi_level_per_eV_per_atom": 0.44, "mean_states_per_eV_per_atom_in_ranges_from_the_fermi_level": {"−1.5 to 0 eV": 0.56, "−0.3 to 0 eV": 0.54, "0 to 0.3 eV": 0.51, "0 to 1.5 eV": 0.53}, "shares_at_the_fermi_level_percent": {"Ga 4p": 47, "Ca 3d": 27, "Rh 4d": 16, "Ga 4s": 3, "the rest": 8}, "states_at_the_fermi_level_per_eV_per_atom_of_its_element": {"Ca 3d": 0.29, "Rh 4d": 0.35, "Ga 4s": 0.031, "Ga 4p": 0.52}}, "structure": {"cell": {"a": 10.612, "b": 4.438, "c": 10.757, "beta": 118.86}, "sites": [["Ca", "4i", 0.0008, 0, 0.3326], ["Ca", "4i", 0.1949, 0, 0.1129], ["Rh", "4i", 0.2796, 0, 0.6319], ["Ga", "4i", 0.3429, 0, 0.4361], ["Ga", "4i", 0.4939, 0, 0.8764]], "relaxed_in": "r²SCAN", "starting_structure": "a calculated one from the Alexandria database"}, "ground_state": {"method": "r²SCAN", "program": "our DFT code", "energy_above_hull_meV_per_atom": 28, "magnetic_order": "none"}, "notes_on_the_results": {"notes": ["Within 1.5 eV of the Fermi level the density of states, per eV and atom and averaged over about 0.1 eV, is highest (0.69) at −0.35 eV. Within 1.5 eV of the Fermi level it is lowest (0.44) at the Fermi level."]}, "run_times": {"this_property": ["Our DFT code, r²SCAN single point with density of states, 2 runs (10 atoms, 9×9×9 k-mesh, 17×17×17 k-mesh for the density of states): 98 s to 1.8 min each on 16 vCPUs (AMD EPYC).", "Of these, the runs added for the analysis of the shells (methods run: r²SCAN) used 29 vCPU-minutes.", "Of these, the runs added for the analysis of the Fermi level (methods run: r²SCAN) used 26 vCPU-minutes.", "A calculation may also rest on runs that weren't added for it."]}}